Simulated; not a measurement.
{"formula": "MgPt2Cu", "space_group": "P4/mmm", "property": "relaxed structure and formation energy", "method": {"name": "r²SCAN", "program": "our DFT code", "known_error": "On alloys and other crystals with few anions or none in our tests, it missed measured formation enthalpies by 0.05 eV per atom and volumes by 1.5% on average. Its competing phases and elements may have used one too. Put on one zero, their energies agreed within 0.13 meV per atom in nine of ten, but about one magnetic run in fifty ended in another state."}, "notes": ["A learned potential took the relaxation's first steps, and DFT finished it. No distortion of lower symmetry was looked for, except any that an order of spins or orbitals brings, so the crystal may be unstable against one.", "The values with spin–orbit coupling rest on a further run, with no atom moved. All the others leave it out. In our tests on six compounds, our DFT code and VASP differed by 0.01 eV per atom on average in the coupling's effect on the formation energy.", "The hull is built from a list of measured and predicted phases of these elements, in the same method. Most of those were relaxed by a learned potential and then loosely by DFT, which in a few left the potential's cell as it was.", "In our tests the cohesive energies of 22 transition metals missed by 0.4 eV per atom on average, and a compound carries its elements' errors in proportion.", "The states at the Fermi level are averaged over about 0.1 eV.", "The formation energy is relative to hcp Mg, fcc Pt and fcc Cu.", "Our list of phases has no other structure of this formula, so none was compared."], "values": {"formation_energy_eV_per_atom": -0.577, "energy_above_hull_meV_per_atom": 0, "cohesive_energy_eV_per_atom": 4.82, "band_gap_eV": 0.0, "states_at_fermi_level_per_eV_per_atom": 0.41, "unenhanced_sommerfeld_coefficient_mJ_per_K2_per_mol_of_atoms": 0.97, "density_g_per_cm3": 13.83, "volume_Å3_per_atom": 14.35, "magnetic_order": "none", "formation_energy_with_spin_orbit_eV_per_atom": -0.548, "band_gap_with_spin_orbit_eV": 0.0, "states_at_fermi_level_with_spin_orbit_per_eV_per_atom": 0.45, "dimensions_of_bonding": 3, "is_polar": false, "nearest_neighbours_Å": {"Mg–Pt": 2.7, "Pt–Cu": 2.7}, "neighbours": {"Mg": "8 Pt at 2.70 Å and 4 Cu at 2.80 Å [cuboctahedron]", "Pt": "4 Mg at 2.70 Å, 4 Cu at 2.70 Å and 4 Pt at 2.80 Å [cuboctahedron]", "Cu": "8 Pt at 2.70 Å and 4 Mg at 2.80 Å [cuboctahedron]"}, "shortest_distances_of_other_pairs_Å": {"Mg–Mg": 3.66, "Cu–Cu": 3.66}, "lowest_mixture_of_other_formulas": [{"formula": "Mg2Pt3Cu", "space_group": "Cmmm", "share_of_atoms": 0.5, "formation_energy_eV_per_atom": -0.694, "structure_is_by_analogy": true}, {"formula": "Mg2Pt5Cu", "space_group": "I4/mmm", "share_of_atoms": 0.333, "formation_energy_eV_per_atom": -0.605, "structure_is_by_analogy": true}, {"formula": "PtCu3", "space_group": "Pm-3m", "share_of_atoms": 0.167, "formation_energy_eV_per_atom": -0.158, "structure_is_from": "the Materials Project"}], "energy_above_that_mixture_meV_per_atom": -2}, "structure": {"cell": {"a": 3.963, "c": 3.655}, "sites": [["Mg", "1a", 0, 0, 0], ["Pt", "2e", 0, 0.5, 0.5], ["Cu", "1c", 0.5, 0.5, 0]], "relaxed_in": "r²SCAN", "before_relaxation": {"source": "a calculated one, made by putting other elements into a structure from the Materials Project or the Crystallography Open Database and relaxing it with the learned potential PET-OMat", "space_group": "P4/mmm", "cell": {"a": 3.982, "c": 3.714}, "sites": [["Mg", "1a", 0, 0, 0], ["Pt", "2e", 0, 0.5, 0.5], ["Cu", "1c", 0.5, 0.5, 0]]}}, "notes_on_the_results": {"notes": ["The relaxed crystal is itself among the listed phases, one from OQMD.", "No lower state came from starting with parallel spins."]}, "run_times": {"relaxation_and_ground_state": ["The learned potential PET-MAD, first guess at the structure, which DFT may not use (4 atoms): 11 s on 4 vCPUs (Intel Xeon).", "Our DFT code, r²SCAN single point, 4 runs (4 atoms): from 6 s (144 k-points, spin-polarised) to 8 s (588 k-points, spin-polarised, light settings) on 4 vCPUs (AMD EPYC), summing to 27 s.", "Our DFT code, r²SCAN relaxation (4 atoms, 686 k-points, 6 steps): 8 s on 4 vCPUs (AMD EPYC).", "Our DFT code, r²SCAN relaxation (4 atoms, 3,600 k-points, 6 steps): 14 s on 16 vCPUs (AMD EPYC).", "Our DFT code, r²SCAN single point with band energies (4 atoms, 768 k-points, bands at 333 k-points): 13 s on 4 vCPUs (AMD EPYC).", "Our DFT code, r²SCAN single point with density of states (4 atoms, 2,662 k-points): 17 s on 4 vCPUs (AMD EPYC).", "Our DFT code, r²SCAN+SOC single point with density of states (4 atoms, 2,662 k-points): 19 s on 16 vCPUs (AMD EPYC).", "Together these used 14 vCPU-minutes."]}}